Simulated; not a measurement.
{"formula": "Sr2CuRuO6", "space_group": "I4/m", "property": "relaxed structure and formation energy", "method": {"name": "r²SCAN+U (U = 3 eV on Cu)", "program": "dft", "known_error": "On oxides, oxysalts and halides of mono- and divalent Cu in our tests, each left out of the fit of its elements' energies, it missed measured formation enthalpies by 0.02 eV per atom on average. Its competing phases and elements may have used any of our builds. Put on one zero, their energies agreed within 0.13 meV per atom in nine of ten, but about one magnetic run in fifty ended in another state."}, "notes": ["A learned potential took the relaxation's first steps, and DFT finished it. No distortion of lower symmetry was looked for, except any that an order of spins or orbitals brings, so the crystal may be unstable against one.", "The hull is built from a list of measured and predicted phases of these elements, in the same method. Most of those were relaxed by a learned potential and then loosely by DFT, which in a few left the potential's cell as it was.", "The energies of the metals with a U, and of O₂, F₂ and Cl₂, each have a shift that is fitted to measured formation enthalpies.", "The states at the Fermi level are averaged over about 0.1 eV.", "A label such as O1 counts that element's sites, in the structure's order.", "The formation energy is relative to fcc Sr (ferromagnetic in r²SCAN, unlike the real metal; the moments lower that metal by about 8 meV per Sr atom), Cu's fitted energy, hcp Ru and O₂'s fitted energy.", "Our list of phases has no other structure of this formula, so none was compared.", "The calculation leaves out spin–orbit coupling, which is strong on Ru, and can change or remove the moments, and with them the order and any gap.", "r²SCAN+U can choose the wrong magnetic order, or give one to a crystal that really has none."], "caution": "Some of these results are doubtful; see the notes after them.", "values": {"formation_energy_eV_per_atom": -1.964, "energy_above_hull_meV_per_atom": 15, "band_gap_eV": 0.0, "states_at_fermi_level_per_eV_per_atom": 0.48, "unenhanced_sommerfeld_coefficient_mJ_per_K2_per_mol_of_atoms": 1.12, "density_g_per_cm3": 5.96, "volume_Å3_per_atom": 12.15, "magnetic_order": "ferrimagnetic", "kind_of_order_is_decided_in_this_method": true, "net_moment_μB_per_formula_unit": 1.0, "dimensions_of_bonding": 3, "is_polar": false, "nearest_neighbours_Å": {"Ru–O": 1.91, "Cu–O": 1.96, "Sr–O": 2.59}, "neighbours": {"Sr": "12 O (4 at 2.59, 4 at 2.68 and 4 at 3.13 Å) [distorted SrO₁₂ cuboctahedron]", "Cu": "6 O (4 at 1.96 and 2 at 2.32 Å) [CuO₆ octahedron, uneven bonds]", "Ru": "6 O (4 at 1.91 and 2 at 1.93 Å) [RuO₆ octahedron]", "O1": "1 Ru at 1.93 Å, 1 Cu at 2.32 Å (Ru–O–Cu 180°) and 4 Sr at 2.68 Å", "O2": "1 Ru at 1.91 Å, 1 Cu at 1.96 Å (Ru–O–Cu 156°) and 4 Sr (2 at 2.59 and 2 at 3.13 Å)"}, "shortest_distances_of_other_pairs_Å": {"Sr–Cu": 3.41, "Sr–Ru": 3.41, "Sr–Sr": 3.78, "Cu–Ru": 3.78}, "lowest_mixture_of_other_formulas": [{"formula": "Sr7Ru4O19", "space_group": "C2/m", "share_of_atoms": 0.5, "formation_energy_eV_per_atom": -2.201, "structure_is_by_analogy": true}, {"formula": "Sr4Ru2O9", "space_group": "P321", "share_of_atoms": 0.25, "formation_energy_eV_per_atom": -2.408, "structure_is_from": "the Materials Project"}, {"formula": "CuO", "space_group": "C2/c", "share_of_atoms": 0.133, "formation_energy_eV_per_atom": -0.813, "structure_is_from": "the Materials Project"}, {"formula": "SrCu2O4", "space_group": "I4_1/a", "share_of_atoms": 0.117, "formation_energy_eV_per_atom": -1.443, "structure_is_by_analogy": true}], "energy_above_that_mixture_meV_per_atom": 15}, "structure": {"cell": {"a": 5.346, "c": 8.499}, "sites": [["Sr", "4d", 0, 0.5, 0.25], ["Cu", "2a", 0, 0, 0], ["Ru", "2b", 0, 0, 0.5], ["O", "4e", 0, 0, 0.2728], ["O", "8h", 0.1994, 0.3074, 0]], "relaxed_in": "r²SCAN+U (U = 3 eV on Cu)", "before_relaxation": {"source": "a calculated one from the Alexandria database", "space_group": "I4/m", "cell": {"a": 5.317, "c": 8.878}, "sites": [["Sr", "4d", 0, 0.5, 0.25], ["Cu", "2a", 0, 0, 0], ["Ru", "2b", 0, 0, 0.5], ["O", "4e", 0, 0, 0.2778], ["O", "8h", 0.1851, 0.3107, 0]]}}, "notes_on_the_results": {"notes": ["Through its 12 O, Sr shares faces with 6 Sr, 4 Cu and 4 Ru, and corners with 12 Sr. Through its 6 O, Cu shares faces with 8 Sr, and corners with 6 Ru. Through its 6 O, Ru shares faces with 8 Sr, and corners with 6 Cu.", "The Cu and Ru ions lie on a symmetry axis and, by a rough count from the net moment, may have their d level partly filled. Uniform strains that split it led to no clearly lower state, but no run started from a Jahn–Teller distortion that alternates from ion to ion. So r²SCAN+U could have missed a gap that needs such a distortion, or an order of the orbitals or charges.", "Occupations of the d shells' natural orbitals, out of 1 for each spin, with U = 3 eV on Cu: Cu, majority 0.99 × 3, 0.98 × 2 and minority 1.00 × 2, 0.99, 0.97, 0.35.", "The electrons with a U may settle in several states, and this is the lowest that a search found in this cell.", "The crystal comes out as a metal with its U, which suits insulators: a U favours moments, and an order of charges or orbitals that would open a gap can be missed."]}, "run_times": {"relaxation_and_ground_state": ["The learned potential PET-MAD, first guess at the structure, which DFT may not use (10 atoms): 14 s on 4 vCPUs (AMD EPYC).", "r²SCAN+U single point, 15 runs (10 atoms): from 9 s (75 k-points, spin-polarised) to 19 s (144 k-points, spin-polarised, light settings) on 4 vCPUs (AMD EPYC), summing to 3.3 min.", "r²SCAN+U single point, 7 runs (spin-polarised): from 8 s to 23 s (both of those: 20 atoms, 108 k-points, light settings) on 16 vCPUs (AMD EPYC), summing to 90 s.", "r²SCAN+U search for the lowest filling of the orbitals, 2 runs (10 atoms, 3×3×3 k-mesh, spin-polarised, light settings): 8 to 10 s each on 4 vCPUs (AMD EPYC).", "r²SCAN+U relaxation, 2 runs (10 atoms, 300 k-points, spin-polarised): 13 s (5 steps) and 18 s (7 steps) on 16 vCPUs (AMD EPYC).", "r²SCAN+U single point with band energies, 2 runs (10 atoms, 9×9×9 k-mesh, spin-polarised): 12 s (bands at 10 k-points) and 24 s (bands at 242 k-points) on 16 vCPUs (AMD EPYC).", "Together these used 57 vCPU-minutes."]}}